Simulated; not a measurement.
{"step": "IrH(CO)4* → IrH(CO)3* + CO*", "covered_by": "CO*, 6 in the cell, or 5.8 a nm²", "face": "Ir(111)", "about": "Part of a network of reactions for the thermal atomic layer deposition of Ir on itself. The slab was cut from the crystal at rev-vdW-DF2's lattice (a = 3.859 Å), and is 11.1 Å thick, with its lowest 67% of atoms held. In rev-vdW-DF2's tests of this slab with Cl, CO and an adatom, a finer k-mesh than the energies' moved an energy of adsorption by up to 0.02 eV (1.0%), a wider cell (where the site was the same) by 0.05 eV (2.3%), and more held layers by 0.06 eV (2.9%), where the percentages are of those energies' mean size.", "method": "Plane-wave PAW DFT in our DFT code. rev-vdW-DF2 made the structures and vibrations, from starts that learned potentials proposed, and r²SCAN+rVV10, optB88-vdW and RPBE are single points on those structures. optB88-vdW is close kin to rev-vdW-DF2, so their agreement shows little. RPBE has no dispersion, so it binds large fragments too weakly, to the slab and to each other. A star marks what is adsorbed. Energies are electronic, with no zero-point energy unless they say so. PET-MAD ran with D3 dispersion. The slab is Ir96, with its lowest 64 atoms held, in a cell of 1.03 nm² by 30 Å, with a dipole correction. Its k-mesh is 2×2 shifted for structures and 3×3 shifted for energies, which are extrapolated from a Gaussian smearing of 0.2 eV. Each energy had a search for lower electronic states. rev-vdW-DF2's also tested for a magnet, and the other methods have spin only where it found one. In a bond or a structure the slab's atoms are marked (s) and the layer's (l), and z is from the slab's highest atom under the layer alone. Atoms count as bonded within 1.22 times the sum of their covalent radii plus 0.1 Å, and hollows of different stacking aren't told apart. Wavenumbers are with the slab held still, so by the reduced mass the stretch of a bond to one of its atoms is too low, by up to about half where that atom is much the lighter. The layer is held still too, so the stretch of a heavy atom's bond to one of its light atoms can be several times too low. The layer's copies are spectators, and whatever the equation names is added to them. Every structure has that same count, which stay whole on the slab but are arranged anew, and its energy is taken against the layer alone, as its own search arranged it, which needn't be the lowest way. What is added can squeeze the spectators into the rest of a small cell, which can cost more than on a wide face at this coverage. Only a metal atom that is added, bare or in a complex, may bond to spectators, and not if one of its ligands is their like. Any other bond to one counts as another species, and so as another step. Whether such a layer would form, or last at a process's temperature, isn't tested here. Each reactant and product is at its lowest found, in a cell of its own with the whole layer. But IrH(CO)4* was sought by landing the free molecule, so a lower form may lie behind a barrier. A path may pass through such a form, and the values still count from the given one.", "the_layer_alone_in_rev-vdW-DF2": {"copies_by_their_bonds": {"C to 1 Ir": 6}}, "search": "The learned potential PET-MAD began 18 scans and 40 guesses with the bonds half made, tried tops in 64 further arrangements of the spectators, and refined the lowest. DFT tried 3 of its lowest paths, and a lower one may exist. Moves between sites, of the spectators too, are taken to be faster than the step.", "known_errors": ["Against 15 barriers of small molecules on Ru, Rh, Ir and NiAl, derived from measurements (three are those of functionals that match molecular beams, one of them RPBE), the mean absolute error was 0.41 eV (46% of the mean size) in rev-vdW-DF2, 0.50 (55%) in r²SCAN+rVV10, 0.35 (39%) in optB88-vdW and 0.16 (18%) in RPBE. On average rev-vdW-DF2 put the 7 from the gas 0.56 eV (77%) too low, the 5 splittings on the surface 0.29 eV (31%) too low and the 3 recombinations 0.28 eV (22%) too high. In rev-vdW-DF2, 29 differences between them of over 0.2 eV (0.87 on average) were 58% off, and 86% had the right sign. So rev-vdW-DF2 missed our pass mark (0.2 eV and 25%, with differences under 50% off and 85% right in sign). RPBE met it. Trends between faces are barely tested. No measured case had a halogen, a precursor or a large ligand, or was on Mo or a silicide.", "In all 26 whole reactions that were checked against tabulated enthalpies (of metal halides, carbonyls and RuO₄), all four methods put the way from the gaseous precursor to the film too far uphill, by a mean 1.6 to 1.9 eV a molecule (47% to 57% of the mean size). Their spread doesn't show this error, and how it's shared among the steps is unknown.", "That check is of clean faces. Among spectators only two values were checked, water's binding among O on Ru and CO's barrier to burning among O on Rh (with 0.44 of a layer, against the measured 0.5), and the mean absolute error was 0.18 eV (20% of the mean size) in rev-vdW-DF2, 0.33 (37%) in r²SCAN+rVV10, 0.18 (21%) in optB88-vdW and 0.27 (30%) in RPBE. These are too few for a pass.", "A lower arrangement may exist. A fragment that is no step's reactant has seldom had such a start.", "Of 161 random states and tops on covered faces, a search twice as long from another seed found one lower by over 0.1 eV for 29 (18%), by 1.12 eV at most, and only a higher one for 25. It found one for 1 of the 2 that had none.", "In 14 random cases with no spin in the narrower cells, VASP's r²SCAN+rVV10 gave the saddles' heights over their two ends within 0.008 eV of this program's on average (1.0% of their mean size), and 0.04 eV at worst."], "outcome": "On the lowest proposed path DFT found no saddle, and its start relaxed straight to the products. The top is no stationary point: DFT relaxed it with its reacting coordinates held where PET-MAD's path was highest, and with springs on any other bond within the adsorbate that was about to part.", "entrance": "PET-MAD pressed the molecule through the layer onto the slab and lifted it off in several ways, and DFT relaxed only the highest point of the lowest one or two, with the height of its centre held and springs that keep its bonds from stretching far, which can raise it. A point whose layer then moved by over 0.8 Å is passed over, so the easiest way in may be lower. It lay 5.6 Å from the slab, and at -0.16 eV against the free molecule in rev-vdW-DF2. So no clear barrier over the gas was seen, but the potential may hide one further in.", "in_rev-vdW-DF2": {"apart": {"IrH(CO)4*": "Ir to 3 Ir; C to 1 Ir (×2); H to 1 Ir", "CO*": "C to 1 Ir"}, "along_the_path": {"top": {"eV_against_the_top_on_the_structures_mesh": 0.0, "parting_Ir1–C2_Å": 2.46, "bonded": "Ir to 3 Ir; C to 1 Ir (×2); H to 1 Ir"}, "after": {"eV_against_the_top_on_the_structures_mesh": -0.36, "parting_Ir1–C2_Å": 3.09, "bonded": "Ir to 3 Ir; C to 2 Ir; C to 1 Ir; H to 1 Ir"}}, "at_the_top": {"bonds_to_the_slab_Å": {"Ir1–Ir(s)": [2.75, 2.8, 2.93], "C2–Ir(s)": [1.88], "C6–Ir(s)": [1.99], "H10–Ir(s)": [1.73]}, "own_bonds_Å": {"Ir1–C2": 2.46, "C2–O3": 1.17, "Ir1–C4": 1.9, "C4–O5": 1.15, "Ir1–C6": 2.08, "C6–O7": 1.19, "Ir1–C8": 1.89, "C8–O9": 1.15, "Ir1–H10": 1.81}, "bader_charge_e": -0.19, "bader_charges_e": {"Ir1": 0.57, "C2": 0.86, "O3": -1.08, "C4": 1.02, "O5": -1.05, "C6": 0.81, "O7": -1.08, "C8": 1.01, "O9": -1.06}, "work_function_eV": {"the_layer_alone": 6.11, "with_it": 5.89}, "wavenumbers_cm-1": "41 58 65 67 75 98 103 117 127 141 213 251 380 395 402 406 418 446 456 463 470 502 535 564 1287 1540 1756 1874 2028 2076", "to_the_nearest_spectators_Å": ["H10–C(l) 2.60", "H10–C(l) 2.64", "C6–C(l) 2.93"], "structure_Å": "Ir1 0.00 0.00 2.26; C2 2.30 0.70 1.75; O3 3.01 0.79 2.67; C4 0.10 1.54 3.36; O5 0.23 2.40 4.11; C6 -2.01 0.31 1.81; O7 -2.96 0.30 2.52; C8 0.07 -1.05 3.83; O9 0.08 -1.66 4.80; H10 0.06 -1.65 1.53; Ir(s) 1.52 0.76 0.03; Ir(s) -1.36 0.71 -0.02; Ir(s) 0.08 -1.60 -0.20; C(l) 1.68 -3.67 1.79; C(l) -1.37 -3.86 1.81; C(l) -2.44 3.20 1.80"}}, "notes": ["On the clean face's lowest proposed path DFT found no saddle, as it only falls towards the products, so there is no top to compare.", "Where a top lies below the reactants or the products, the barrier is only the rise to the higher of those.", "In RPBE the reactant lies above the free molecule at this structure, so barriers and rates from that state mean little there."], "doubts": ["Some of these results are doubtful; see the notes after them."], "notes_on_the_results": {"doubts": ["In rev-vdW-DF2 3 of 4 starts of IrH(CO)4* didn't stay as they were. The lowest of those became IrH(CO)3* + CO*, 0.56 eV below the given state, which may be short-lived.", "On PET-MAD 10 of 56 starts of IrH(CO)4* broke up, so it may split where it reaches the slab, as most of those starts put it in a ready hole in the layer. Its state is only the lowest that stayed whole."]}, "run_times": ["a search for a fragment's layers with the learned potential PET-MAD (136 atoms): 3,047 s on 16 vCPUs (AMD EPYC).", "anneals by molecular dynamics, and relaxations with a learned potential, and not DFT (108 atoms): 97 s on one shared H100.", "relaxations with a learned potential, and not DFT (108 atoms): 1 s on one shared H100.", "rev-vdW-DF2 relaxation of a slab in our DFT code, 5 runs (108 atoms): 97 to 138 s each on 16 vCPUs (AMD EPYC).", "rev-vdW-DF2 single point on a slab in our DFT code, with a search for lower electronic states, 4 runs (108 to 118 atoms): 56 to 633 s each on 16 vCPUs (AMD EPYC, Intel Xeon).", "a search for a fragment's poses with the learned potential PET-MAD (106 atoms): 2,146 s on 16 vCPUs (AMD EPYC).", "a search for a step's saddles with the learned potential PET-MAD, 2 runs (106 to 118 atoms): 2,137 to 3,838 s each on 16 vCPUs (AMD EPYC).", "a search for a fragment's poses among spectators with the learned potential PET-MAD (118 atoms): 1,529 s on 16 vCPUs (Intel Xeon).", "rev-vdW-DF2 search for a saddle and its ends in our DFT code, with the learned potential PET-MAD choosing the steps (118 atoms): 1,878 s on 16 vCPUs (AMD EPYC).", "r²SCAN+rVV10 single point on a slab in our DFT code, with a search for lower electronic states, 2 runs (108 to 118 atoms): 266 to 286 s each on 16 vCPUs (AMD EPYC).", "optB88-vdW single point on a slab in our DFT code, with a search for lower electronic states, 2 runs (108 to 118 atoms): 101 to 253 s each on 16 vCPUs (AMD EPYC, Intel Xeon).", "RPBE single point on a slab in our DFT code, with a search for lower electronic states, 2 runs (108 to 118 atoms): 125 to 135 s each on 16 vCPUs (Intel Xeon).", "rev-vdW-DF2 force constants of an adsorbate by finite differences in our DFT code, 2 runs (118 atoms): 1,107 to 2,680 s each on 16 vCPUs (Intel Xeon)."]}